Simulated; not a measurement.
{"formula": "Y2CF2", "space_group": "P-3m1", "property": "dielectric response", "method": {"name": "r²SCAN perturbation theory, at 0 K", "program": "dft", "known_error": "In our tests against measurements, in r²SCAN, electronic permittivities of main-group and closed-shell compounds were typically 4% too high (65 crystals), and static ones from 20 to 40 were 16% off (20, mostly measured at room temperature)."}, "notes": ["In our tests on crystals that have gaps under 1.5 eV and no Pb or Bi, the electronic permittivity was up to 40% off.", "The indices and the reflectance, at normal incidence, hold well below the gap and above the vibrations, and the polarisability is by Clausius and Mossotti's relation. A single permittivity is a mean over directions, and the single index and the reflectance follow from the mean electronic permittivity. The principal indices are listed lowest first, and the birefringence is their spread.", "Tensors have x along a and y in the plane of a and b, and a Born tensor is that of the atom at its site's listed position, with a row for each direction of the field.", "The listed frequencies are harmonic, at Γ and transverse, with each degenerate set given once. Stability away from Γ wasn't calculated.", "The remaining notes are on the crystal's structure and ground state.", "The gap in r²SCAN is typically 20 to 30% too narrow, by our tests."], "caution": "Some of these results are doubtful; see the notes after them.", "values": {"static_permittivity": 25.2, "electronic_permittivity": 6.11, "ionic_permittivity": 19.1, "refractive_index": 2.47, "principal_refractive_indices": [2.036, 2.664, 2.664], "birefringence": 0.628, "reflectance_below_the_gap": 0.18, "electronic_polarisability_Å3_per_formula_unit": 11.1, "static_permittivity_tensor": [[30.2, 0, 0], [0, 30.2, 0], [0, 0, 15.3]], "electronic_permittivity_tensor": [[7.1, 0, 0], [0, 7.1, 0], [0, 0, 4.15]], "born_charges_e": [{"site": "Y", "mean": 3.61, "tensor": [[3.94, 0, 0], [0, 3.94, 0], [0, 0, 2.96]]}, {"site": "C", "mean": -3.73, "tensor": [[-4.68, 0, 0], [0, -4.68, 0], [0, 0, -1.84]]}, {"site": "F", "mean": -1.75, "tensor": [[-1.6, 0, 0], [0, -1.6, 0], [0, 0, -2.04]]}], "infrared_active_frequencies_cm-1": [215, 217, 361, 550], "permittivity_that_each_adds": [3.6, 11.0, 4.4, 0.12], "other_optical_frequencies_cm-1": [139, 252, 326, 371], "highest_polar_longitudinal_frequency_cm-1": 589}, "structure": {"cell": {"a": 3.664, "c": 6.322}, "sites": [["Y", "2d", "1/3", "2/3", 0.2141], ["C", "1a", 0, 0, 0], ["F", "2d", "1/3", "2/3", 0.6127]], "relaxed_in": "r²SCAN", "starting_structure": "a calculated one from the Open Quantum Materials Database"}, "ground_state": {"method": "r²SCAN", "program": "dft", "energy_above_hull_meV_per_atom": 0, "magnetic_order": "none"}, "notes_on_the_results": {"notes": ["The k-mesh may be coarse for the vibrations. It wasn't refined further, since a small error in their forces would change the static permittivity by under 4%.", "Of the 19.1 that the ions add to the mean permittivity, 11.0 comes from the vibration at 217 cm⁻¹ (kinetic energy 71% F and 21% Y), 4.40 from that at 361 cm⁻¹ (87% C and 12% F) and 3.60 from that at 215 cm⁻¹ (77% F and 20% Y). The polar vibrations' mean frequency, weighted by what each adds and taken over inverse squares, is 235 cm⁻¹.", "The lowest optical vibration's kinetic energy is 98% Y, and the highest one's 92% C.", "The structure's symmetry forbids piezoelectricity."]}, "run_times": {"this_property": ["r²SCAN DFPT Γ-point phonons, permittivity and Born charges with their ground state (5 atoms, 243 k-points, further k-points of its own for the field's response): 33 s on 4 vCPUs (AMD EPYC)."]}}